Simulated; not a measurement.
{"formula": "Cr5SnSe8", "space_group": "Cm", "property": "Bader charges", "method": {"name": "r²SCAN, with Bader's analysis of the density", "program": "our DFT code", "known_error": "In our tests on over 100 crystals, our DFT code's and VASP's mean charges of an element differed by 0.01 e in the median, and by about 0.3 e at most, in perchlorates, where our DFT code's match a calculation with all the electrons."}, "notes": ["Sites are numbered by element in the order of the structure's list, and are given only where an element's atoms differ by 0.05 e or more.", "A Bader charge is not an oxidation state: in a salt it's usually smaller, and in an alloy it also counts how the atoms share the space.", "Our own script averages the atoms' charges, and gives any maximum of the density on a bond between two like atoms of a non-metal or metalloid to those atoms.", "Electrons between the atoms, as in an electride, count as an atom's unless the density has a maximum there.", "The values leave out spin–orbit coupling.", "The remaining notes are on the crystal's structure and ground state.", "Without a U, r²SCAN can turn an insulating sulfide or selenide with moments into a metal, as r²SCAN did GaV₄S₈ in our tests, though most such metals had no gap in HSE06 either.", "r²SCAN can give a metal moments that are too large, or that the real one lacks, and can choose the wrong order.", "r²SCAN's large moments on Cr made several metals' volumes over 5% too large in our tests."], "values": {"mean_charges_e": {"Cr": 1.22, "Sn": 0.9, "Se": -0.88}, "charges_of_unlike_sites_e": {"Se1": -0.95, "Se2": -0.76, "Se3": -0.84, "Se4": -0.85, "Se5": -0.9, "Se6": -0.94, "Se7": -0.83, "Se8": -0.94}, "mean_basin_volumes_Å3": {"Cr": 10.9, "Sn": 30.2, "Se": 27.9}}, "structure": {"cell": {"a": 19.236, "b": 3.659, "c": 9.041, "beta": 104.85}, "sites": [["Cr", "2a", 0, 0, 0], ["Cr", "2a", 0.0482, 0, 0.3552], ["Cr", "2a", 0.34, 0, 0.0272], ["Cr", "2a", 0.639, 0, 0.6993], ["Cr", "2a", 0.6864, 0, 0.0591], ["Sn", "2a", 0.8901, 0, 0.4828], ["Se", "2a", 0.1068, 0, 0.8807], ["Se", "2a", 0.1685, 0, 0.5385], ["Se", "2a", 0.2598, 0, 0.2117], ["Se", "2a", 0.425, 0, 0.8504], ["Se", "2a", 0.5102, 0, 0.5246], ["Se", "2a", 0.5802, 0, 0.1856], ["Se", "2a", 0.7656, 0, 0.8765], ["Se", "2a", 0.9148, 0, 0.1857]], "relaxed_in": "r²SCAN", "starting_structure": "a calculated one from the Alexandria database"}, "ground_state": {"method": "r²SCAN", "program": "our DFT code", "energy_above_hull_meV_per_atom": 45, "magnetic_order": "ferromagnetic"}, "run_times": {"this_property": ["Our DFT code, r²SCAN single point with Bader charges (14 atoms, 392 k-points, spin-polarised): 3.3 min on 16 vCPUs (AMD EPYC)."]}}